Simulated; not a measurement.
{"formula": "YB12", "space_group": "Fm-3m", "property": "relaxed structure and formation energy", "method": {"name": "r²SCAN", "program": "dft", "known_error": "On alloys and other crystals with few anions or none in our tests, it missed measured formation enthalpies by 0.05 eV per atom and volumes by 1.5% on average."}, "notes": ["A learned potential took the relaxation's first steps, and DFT finished it. No distortion of lower symmetry was looked for, except any that an order of spins or orbitals brings, so the crystal may be unstable against one.", "The hull is built from a list of measured and predicted phases of these elements, in the same method. Most of those were relaxed by a learned potential and then loosely by DFT, which in a few left the potential's cell as it was.", "In our tests the cohesive energies of 22 transition metals missed by 0.4 eV per atom on average, and a compound carries its elements' errors in proportion.", "The states at the Fermi level are averaged over about 0.1 eV.", "Our list of phases has no other structure of this formula, so none was compared."], "values": {"formation_energy_eV_per_atom": -0.265, "energy_above_hull_meV_per_atom": 0, "cohesive_energy_eV_per_atom": 6.3, "band_gap_eV": 0.0, "states_at_fermi_level_per_eV_per_atom": 0.07, "unenhanced_sommerfeld_coefficient_mJ_per_K2_per_mol_of_atoms": 0.17, "density_g_per_cm3": 3.46, "volume_Å3_per_atom": 8.08, "magnetic_order": "none", "dimensions_of_bonding": 3, "is_polar": false, "nearest_neighbours_Å": {"B–B": 1.72, "Y–B": 2.78}, "neighbours": {"Y": "24 B at 2.78 Å", "B": "5 B (1 at 1.72 and 4 at 1.79 Å) and 2 Y at 2.78 Å"}, "lowest_mixture_of_other_formulas": [{"formula": "B", "share_of_atoms": 0.615}, {"formula": "YB4", "space_group": "P4/mbm", "share_of_atoms": 0.385, "formation_energy_eV_per_atom": -0.66, "structure_is_from": "the Materials Project"}], "energy_above_that_mixture_meV_per_atom": -11}, "measured": ["Measured at an unlisted temperature: a = 7.500 Å (Matkovich et al., Acta Crystallographica, 1965; COD 2310102). The relaxed volume is 0.4% smaller. In the measured cell, the relaxed fractional coordinates put every atom within 0.02 Å of its measured place.", "The measured hardness is 40.9 GPa, a Vickers hardness, under 0.49 N, by microindentation, on a polycrystal made with excess boron (Akopov, thesis, 2018).", "Measured: band gap 0 eV (a metal, no gap).", "Measured: density 3.44 g/cm³ (cubic).", "Measured: density 3.44 g/cm³ (cubic, theoretical density).", "Measured: density 3.44 g/cm³ (cubic, theoretical (X-ray) density).", "Measured: volume 8.11 Å³/atom (diffraction)."], "structure": {"cell": {"a": 7.49}, "sites": [["Y", "4a", 0, 0, 0], ["B", "48i", 0.5, 0.1689, 0.1689]], "relaxed_in": "r²SCAN", "before_relaxation": {"source": "a measured one from the Crystallography Open Database", "space_group": "Fm-3m", "cell": {"a": 7.5}, "sites": [["Y", "4a", 0, 0, 0], ["B", "48i", 0.5, 0.1706, 0.1706]]}}, "notes_on_the_results": {"notes": ["The formation energy is relative to hcp Y (ferromagnetic in r²SCAN, unlike the real metal; the moments lower it by about 40 meV per atom) and α-rhombohedral B.", "The relaxed crystal is itself among the listed phases, one from the Materials Project, and the Materials Project or the COD lists a sample in its space group.", "No moments survive from a start with parallel spins."]}, "run_times": {"relaxation_and_ground_state": ["r²SCAN single point, 4 runs (13 atoms): from 3 s (1,024 k-points) to 14 s (5×5×5 k-mesh, spin-polarised) on 4 vCPUs, summing to 28 s.", "r²SCAN relaxation (13 atoms, 7×7×7 k-mesh, 4 steps): 6 s on 4 vCPUs (AMD EPYC).", "r²SCAN single point with band energies (13 atoms, 432 k-points, bands at 83 k-points): 4 s on 4 vCPUs (AMD EPYC).", "Together these used 2.5 vCPU-minutes."]}}